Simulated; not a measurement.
{"formula": "Cu9O2(SeO3)4Cl6", "space_group": "P1", "property": "a calculation that gave no result", "of": {"calculation": "magnetocrystalline anisotropy", "settings": {"functional": "r2SCAN", "self-consistent": false}}, "method": {"name": "magnetocrystalline anisotropy, for the crystal as relaxed in r²SCAN+U (U = 3 eV on Cu)", "program": "dft"}, "notes": ["The remaining notes are on the crystal's structure and ground state.", "The crystal's structure is within 0.1 Å of space group P-1.", "In our tests on ten oxides and oxychlorides of divalent Cu, the gap in r²SCAN with a U missed measured ones by 0.4 eV on average, and was from 1.0 too narrow to 0.4 too wide.", "r²SCAN+U can choose the wrong magnetic order, or give one to a crystal that really has none.", "With a U, an order of the d orbitals can distort a crystal far more than it really does."], "caution": "The crystal's structure or ground state is in some doubt; see the notes after the results.", "structure": {"cell": {"a": 6.291, "b": 8.148, "c": 11.67, "alpha": 88.86, "beta": 75.31, "gamma": 67.31}, "sites": [["Cu", "1a", 0, 0, 0], ["Cu", "1a", 0.002, 0.9983, 0.5007], ["Cu", "1a", 0.059, 0.355, 0.5913], ["Cu", "1a", 0.1762, 0.9488, 0.7116], ["Cu", "1a", 0.4372, 0.3362, 0.7663], ["Cu", "1a", 0.5011, 0.0004, 0.5003], ["Cu", "1a", 0.5618, 0.6645, 0.2344], ["Cu", "1a", 0.8236, 0.0517, 0.288], ["Cu", "1a", 0.9448, 0.6457, 0.4092], ["Se", "1a", 0.121, 0.6424, 0.1391], ["Se", "1a", 0.2279, 0.2242, 0.3003], ["Se", "1a", 0.7719, 0.7762, 0.7005], ["Se", "1a", 0.8775, 0.3577, 0.8614], ["Cl", "1a", 0.2011, 0.755, 0.8582], ["Cl", "1a", 0.3817, 0.2498, 0.949], ["Cl", "1a", 0.4443, 0.7011, 0.4363], ["Cl", "1a", 0.5526, 0.3002, 0.5643], ["Cl", "1a", 0.6183, 0.7504, 0.0515], ["Cl", "1a", 0.7994, 0.2452, 0.1418], ["O", "1a", 0.0188, 0.8697, 0.136], ["O", "1a", 0.0775, 0.3838, 0.4181], ["O", "1a", 0.085, 0.0833, 0.3392], ["O", "1a", 0.1146, 0.3751, 0.7534], ["O", "1a", 0.1658, 0.0993, 0.5788], ["O", "1a", 0.284, 0.6105, 0.2397], ["O", "1a", 0.4793, 0.0997, 0.3419], ["O", "1a", 0.521, 0.8991, 0.6581], ["O", "1a", 0.7153, 0.3897, 0.7605], ["O", "1a", 0.8358, 0.9015, 0.4211], ["O", "1a", 0.884, 0.626, 0.2475], ["O", "1a", 0.9116, 0.9193, 0.6625], ["O", "1a", 0.9245, 0.6172, 0.5826], ["O", "1a", 0.9812, 0.1303, 0.864]], "relaxed_in": "r²SCAN+U (U = 3 eV on Cu)", "starting_structure": "a measured one from the Crystallography Open Database"}, "ground_state": {"method": "r²SCAN+U", "program": "dft", "energy_above_hull_meV_per_atom": 2, "magnetic_order": "antiferromagnetic", "kind_of_order_is_decided_in_this_method": false}, "notes_on_the_results": {"notes": ["The anisotropy is not settled, since second variation couldn't be solved, and self-consistent runs alone aren't made for an order of so low a symmetry. The finest k-mesh has 16 points, with a smearing of 0.05 eV.", "The remaining notes are on the crystal's structure and ground state.", "The crystal's relaxation began in space group C2/m with 33 atoms in the primitive cell, and didn't keep that symmetry.", "The magnetic order is undecided, since the lowest states are too close to rank with confidence.", "In rougher runs, whose k-points may differ, another magnetic order lies only 1.5 meV per Cu above the one that is given, and has a gap in r²SCAN+U that is about 0.3 eV narrower."]}, "run_times": {"this_calculation": ["r²SCAN single point with force-theorem magnetic anisotropy, stopped by an error (66 atoms, 12 k-points, spin-polarised): 13 min on 16 vCPUs (AMD EPYC).", "r²SCAN single point, 2 runs (66 atoms, spin-polarised): 3.0 min (12 k-points) and 3.7 min (16 k-points) on 16 vCPUs (AMD EPYC).", "pymatgen, Ewald sums of magnetic dipoles: 1 s on 4 vCPUs (Intel Xeon).", "Together these used 5.2 vCPU-hours."]}}